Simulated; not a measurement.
{"formula": "BaYMn2O5", "space_group": "P4/mmm", "property": "thermal expansion", "method": {"name": "harmonic phonons by finite displacements in r²SCAN+U", "program": "Our DFT code for the forces and phonopy 4.13 for the interpolation, with our own scripts for the force constants and sums", "known_error": "In our tests of r²SCAN, 11 of 136 crystals with a measured structure had an imaginary mode, and in 7 crystals whose lowest mode was at 20i to 73i cm⁻¹, VASP's lay within 9 cm⁻¹ of it."}, "notes": ["The electrons are smeared by 0.15 eV, which weakens any anomaly that comes from the Fermi surface.", "r²SCAN can invent an imaginary mode in a magnetic metal: in our test it gave a stable ferromagnet (hcp Co) a large one, in two programs.", "The k-points can move a metal's low modes far: in our tests a denser mesh raised one by half in one metal, and made a large imaginary one real in another.", "The remaining notes are on the crystal's structure and ground state.", "A measured crystal that otherwise matches it is reported with a distortion to a lower symmetry, which the calculated one lacks.", "r²SCAN+U can choose the wrong magnetic order, or give one to a crystal that really has none."], "caution": "Some of these results are doubtful; see the notes after them.", "values": {"mean_linear_expansion_at_300_K_1e-6_per_K": null}, "structure": {"cell": {"a": 3.933, "c": 7.602}, "sites": [["Ba", "1a", 0, 0, 0], ["Y", "1b", 0, 0, 0.5], ["Mn", "2h", 0.5, 0.5, 0.2679], ["O", "1c", 0.5, 0.5, 0], ["O", "4i", 0, 0.5, 0.3153]], "relaxed_in": "r²SCAN+U (U = 1.7 eV on Mn)", "starting_structure": "a calculated one from the Materials Project"}, "ground_state": {"method": "r²SCAN+U", "program": "our DFT code", "energy_above_hull_meV_per_atom": 0, "magnetic_order": "antiferromagnetic", "kind_of_order_is_decided_in_this_method": false}, "notes_on_the_results": {"notes": ["No expansion was calculated, since the quasi-harmonic approximation needs every phonon to be real.", "The imaginary modes weren't calculated again with more k-points, although too few can make one where the bands are steep.", "There are imaginary modes at 2 of the 6 wavevectors that were calculated. The lowest calculated mode is 160i cm⁻¹ at M. It has 57% of its kinetic energy on O and 43% on Mn. O moves furthest. So the crystal, as calculated, would distort at 0 K, unless zero-point motion prevents it. Heat can make such a structure stable, which harmonic phonons can't show.", "The remaining notes are on the crystal's structure and ground state.", "The Mn ions lie on a symmetry axis and, by a rough count from the net moment, may have their d level partly filled, and no run started from a Jahn–Teller distortion that alternates from ion to ion. So r²SCAN+U could have missed a gap that needs such a distortion, or an order of the orbitals or charges.", "The crystal comes out as a metal with its U, which suits insulators: a U favours moments, and an order of charges or orbitals that would open a gap can be missed."]}, "run_times": {"this_property": ["Our DFT code, r²SCAN+U single point (9 atoms, 512 k-points, spin-polarised): 20 s on 4 vCPUs (AMD EPYC).", "Our DFT code, r²SCAN+U single point, 30 runs (spin-polarised): from 27 s (9 atoms, 512 k-points) to 2.0 min (18 atoms, 256 k-points) on 16 vCPUs, summing to 33 min.", "phonopy, phonon spectrum and thermal properties from given force constants (9 atoms): 3 s on 4 vCPUs (AMD EPYC).", "phonopy, phonon density of states from given force constants (9 atoms): 3 s on 4 vCPUs (AMD EPYC).", "Together these used 8.9 vCPU-hours."]}}